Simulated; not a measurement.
{"formula": "Ba2LaAg", "space_group": "P4mm", "property": "magnetic ground state among collinear orders", "method": {"name": "r²SCAN", "program": "dft", "known_error": "On metals with no moment on V to Ni or in an f shell in our tests, it told rightly whether a magnet has a net moment or is an antiferromagnet in 4 of 7, gave moments to 7 of 18 that have no magnetic order, and made weak magnets' moments several times too large. Its competing phases and elements may have used any of our builds. Put on one zero, their energies agreed within 0.13 meV per atom in nine of ten, but about one magnetic run in fifty ended in another state."}, "notes": ["The moments are spins alone, and a site's is that within a sphere whose radius is about 0.4 of its atom's shortest bond.", "A label such as Ba1 counts that element's sites, in the structure's order.", "r²SCAN can give a metal moments that are too large, or that the real one lacks, and can choose the wrong order."], "caution": "Some of these results are doubtful; see the notes after them.", "values": {"magnetic_order": "antiferromagnetic", "kind_of_order_is_decided_in_this_method": true, "net_moment_μB_per_formula_unit": 0.0, "site_moments_μB": {"Ba1": [0.07, -0.07], "Ba2": [0.24, -0.24], "La": [0.26, -0.26], "Ag": [0.04, -0.04]}, "list_of_orders": [{"order": "the ground state's order (spins opposed in none of the La–La pairs at 4.06 Å and all at 10.48 Å)", "energy_meV_per_magnetic_atom": -10.1}, {"order": "parallel spins", "energy_meV_per_magnetic_atom": 0}, {"order": "parallel spins (0.3 μB on only half of the La)", "energy_meV_per_magnetic_atom": 4.2}, {"order": "spins opposed in half of the La–La pairs at 4.06 Å and all at 10.48 Å", "energy_meV_per_magnetic_atom": 36}]}, "structure": {"cell": {"a": 4.058, "c": 10.444}, "sites": [["Ba", "1a", 0, 0, 0], ["Ba", "1b", 0.5, 0.5, 0.365], ["La", "1a", 0, 0, 0.6443], ["Ag", "1b", 0.5, 0.5, 0.7911]], "relaxed_in": "r²SCAN", "starting_structure": "a calculated one from the Alexandria database"}, "ground_state": {"method": "r²SCAN", "program": "dft", "energy_above_hull_meV_per_atom": null}, "notes_on_the_results": {"notes": ["By their coarse meshes of k-points, the list's energies can be several meV off.", "Spins are parallel out to 9.07 Å, and opposed in all of the La–La pairs at 10.44 Å and in all at 11.20 Å. The spins form alternating (001) layers, 10.4 Å apart.", "This is the lowest state found from seven collinear starts. The list's distances and energies, per La, are from rougher runs with fewer k-points, on the structure relaxed from parallel spins. With the two compared states relaxed and with the full k-points, this state lies 10.2 meV per La below parallel spins. The list leaves out further states, from +37 up."]}}